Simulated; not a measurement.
{"material": "amorphous SiO₂/largely crystalline HfO₂ with an oxide layer of 75% Y and 25% Ga", "family": "dipole layers between amorphous silica and largely crystalline hafnia", "design": {"dopant": "Ga", "codopant": "Y", "share": 75}, "added_cations_1e14_per_cm2": {"Ga": 1.81, "Y": 5.44}, "method": "Learned potentials made this structure. NEP89 quenched the two films, and PET-MAD relaxed them, and then, with every mass set to 25 u, melted the middle of the stack at 5000 K, held it at 3200 K for 4.5 ps, cooled it to 1400 K in 9 ps and then to 100 K, and relaxed it. r²SCAN at 500 eV (PAW, Γ point, dipole correction) then relaxed it for up to 12 steps, towards 0.12 eV/Å. Atoms tagged 0 stayed where the potentials put them, and those tagged 2 moved as one body. The undoped stacks' and crystalline oxides' values were calculated beforehand in the DFT code, with the same PAW files. A threshold shift is the vacuum step of a blank, which is the same stack with a layer of HfO₂, less this stack's.", "check_against_measurements": "This method missed its check: for six elements, differences between mean shifts were 0.32 V off, where 0.25 was allowed and predicting no change gives 0.44. That supports a large change's direction, and not its size. The other quantities are unchecked. No measured shift was compared for Ga. Measured with Y alone, in other stacks: −0.14 V for 0.1 nm of its oxide, and −0.22 V for 0.7 nm (Zheng et al., IEEE Transactions on Electron Devices, 2022).", "limits": "There is no silicon channel, gate metal or fixed charge, and the layer was put at the interface by hand. The potentials have no explicit long-range electrostatics. PET-MAD's energies favour large dipoles more than r²SCAN's do, so it probably exaggerates differences between layers. The slab's free faces can set its gap. The melt's height is fixed by an assumed volume for each oxide, which the added thickness mostly repeats.", "note": "This is one small glass. Its step scatters from glass to glass by 0.6 to 1.2 V, depending on the layer, so only the mean of many is a prediction. A state's shares are as the DFT code divides it among the atoms, and another division would give other shares.", "zero_of_the_shifts": "The blank only adds HfO₂ to HfO₂, which should shift nothing, yet its vacuum step lies 0.26 ± 0.05 V from that of the stack with no layer, for an unknown cause. So the zero of these shifts is unsure by about that much, and those from the blank were mostly more negative than the measured ones. This layer's mean shift is negative from the blank and positive from the stack with no layer, so the calculation doesn't show which way it moves a threshold.", "threshold_shift_of_all_cells_V": {"mean": -0.229, "standard_error": 0.067, "cells": 128, "mean_from_the_stack_with_no_layer": 0.036}, "r2SCAN": {"vacuum_step_hafnia_less_silica_eV": -1.332, "slab_gap_eV": 4.229, "highest_filled_state_shares": {"O": 0.93, "Si": 0.03, "Hf": 0.0, "Y": 0.02, "Ga": 0.02}, "lowest_empty_state_shares": {"O": 0.49, "Si": 0.01, "Hf": 0.41, "Y": 0.08, "Ga": 0.01}, "threshold_shift_V": 0.162, "largest_force_left_eV_per_angstrom": 0.113, "dopants": {"Ga": {"effective_coordination_number": 4.35, "oxygen_bond_angstrom": 1.885, "share_of_its_oxygens_on_Si": 0.33, "share_of_its_oxygens_on_Hf": 0.33}, "Y": {"effective_coordination_number": 4.66, "oxygen_bond_angstrom": 2.266, "share_of_its_oxygens_on_Si": 0.36, "share_of_its_oxygens_on_Hf": 0.59}}, "Si_O_Si_bridges": 43, "oxygens_on_one_Si": 10, "O_O_bonds": 0}, "structure_from_the_learned_potentials": {"cell_angstrom": [10.5, 10.5, 29.0], "elements": "O O O O O Si Si O O O O O O O Si O O Si O O O Si Si Si Si O O Si O O O Si O Si O O O O O O O Si O O O Si O Si O O Si Si O O Si O Si O O Si Si O O O Si O Si O O Si O Si Hf Hf Hf Hf Hf O O O O Hf O O Hf O Hf Hf Hf O O O O Hf O Hf O O O O O O O O O O O O O O O Hf Hf O Hf O Hf O O O Hf O Hf O O O O Hf O Hf O Hf Hf Hf O O O O O O O O O Hf O O Y O O O Y O Y O Y O O O Ga Y O Ga O Y", "tags": "11101111001111100001111010001011000001101101100001000001001011000110000121212121212221212211122211122221221121121221221211112211111121221221221111111111111111111111", "positions_angstrom": [[6.556, 8.396, 14.458], [2.304, 7.358, 10.487], [2.436, 4.75, 10.121], [6.349, 4.383, 5.935], [7.051, 8.946, 9.528], [7.9, 8.228, 15.335], [2.024, 5.924, 11.214], [6.388, 4.995, 11.832], [3.03, 7.819, 6.288], [0.044, 4.913, 8.666], [10.378, 0.271, 10.161], [9.293, 4.422, 12.672], [8.532, 9.942, 11.832], [8.528, 5.608, 10.43], [2.387, 10.018, 12.324], [4.617, 9.996, 6.456], [5.6, 1.878, 5.942], [1.66, 4.864, 8.722], [2.139, 3.711, 7.69], [7.713, 6.73, 16.09], [6.306, 4.968, 17.704], [6.204, 3.361, 11.927], [2.445, 8.677, 9.602], [7.954, 4.515, 6.2], [7.096, 6.111, 10.882], [3.749, 8.804, 8.636], [10.024, 2.492, 7.621], [2.183, 3.877, 6.069], [6.287, 2.755, 10.394], [4.959, 3.397, 8.015], [0.732, 10.154, 12.674], [9.652, 4.689, 11.167], [3.728, 3.622, 5.639], [8.817, 10.15, 6.336], [9.662, 0.844, 5.604], [1.021, 2.878, 5.474], [1.15, 9.013, 8.634], [4.691, 3.096, 12.491], [6.315, 6.47, 9.491], [2.187, 6.271, 8.127], [9.488, 8.124, 14.92], [3.384, 2.341, 11.782], [5.723, 0.973, 8.414], [9.483, 8.38, 10.025], [2.543, 9.824, 10.72], [6.803, 7.678, 8.486], [1.872, 5.429, 5.66], [10.202, 9.527, 9.118], [5.679, 7.827, 7.318], [2.232, 3.256, 12.382], [5.149, 3.364, 6.387], [10.038, 2.383, 5.993], [9.385, 9.998, 7.837], [8.171, 4.303, 7.815], [5.798, 0.552, 6.832], [3.828, 2.126, 10.189], [9.48, 3.697, 8.563], [8.848, 3.365, 5.453], [9.76, 1.772, 12.289], [4.233, 8.568, 7.122], [8.086, 8.732, 10.814], [9.485, 3.352, 10.154], [7.244, 10.468, 6.452], [8.555, 5.945, 5.683], [9.135, 7.288, 6.402], [2.777, 5.904, 12.6], [5.175, 2.307, 9.246], [8.223, 7.359, 7.761], [0.26, 7.228, 6.58], [1.817, 6.752, 6.616], [8.934, 8.699, 5.601], [9.962, 0.363, 11.759], [0.742, 1.367, 23.11], [4.888, 4.831, 19.352], [3.337, 3.117, 22.026], [10.28, 8.339, 19.474], [8.585, 6.617, 22.002], [4.572, 5.351, 14.747], [2.22, 4.865, 21.73], [6.357, 8.306, 17.898], [7.466, 4.868, 21.718], [2.956, 4.428, 13.947], [4.708, 3.121, 23.499], [7.15, 10.111, 23.536], [6.002, 1.365, 23.122], [8.83, 10.058, 19.852], [3.338, 6.618, 22.023], [7.574, 3.193, 18.019], [8.583, 10.116, 22.001], [1.894, 3.114, 23.547], [8.452, 1.337, 17.987], [0.842, 5.334, 17.626], [8.898, 8.252, 18.024], [6.002, 4.866, 23.119], [9.952, 3.116, 23.477], [0.746, 4.864, 23.112], [3.2, 0.912, 12.545], [5.994, 10.402, 19.206], [3.511, 5.042, 17.875], [4.747, 1.373, 21.54], [4.748, 8.367, 21.539], [7.151, 6.617, 23.533], [1.893, 6.617, 23.539], [3.601, 3.17, 19.903], [7.466, 8.366, 21.715], [9.994, 1.37, 21.521], [6.045, 6.572, 19.668], [8.693, 4.145, 15.126], [9.995, 8.371, 21.522], [7.958, 9.768, 16.095], [8.838, 4.886, 17.857], [6.004, 8.364, 23.117], [7.529, 6.615, 18.269], [7.15, 3.118, 23.535], [0.746, 8.368, 23.11], [3.589, 6.677, 19.885], [3.335, 10.12, 22.022], [4.706, 10.12, 23.494], [3.607, 8.312, 17.796], [1.892, 10.117, 23.543], [2.173, 10.036, 18.036], [8.843, 6.548, 19.878], [4.609, 1.431, 19.433], [3.533, 10.089, 19.811], [9.953, 6.618, 23.477], [4.706, 6.618, 23.499], [0.857, 10.135, 19.637], [4.934, 8.393, 19.366], [1.45, 4.829, 15.175], [2.283, 6.679, 18.316], [6.019, 2.946, 19.243], [10.225, 4.824, 19.385], [8.584, 3.118, 22.002], [10.146, 1.342, 19.262], [2.219, 1.369, 21.727], [9.995, 4.865, 21.524], [8.839, 3.15, 19.826], [2.222, 8.37, 21.729], [4.745, 4.871, 21.539], [0.763, 3.047, 19.007], [9.95, 10.122, 23.476], [7.466, 1.366, 21.724], [0.901, 6.601, 19.794], [7.667, 9.914, 18.172], [0.532, 0.742, 17.42], [7.391, 7.53, 11.666], [4.403, 8.56, 14.844], [0.433, 5.675, 11.294], [9.157, 1.339, 14.788], [7.08, 2.691, 13.15], [10.433, 10.246, 15.409], [3.439, 1.292, 17.72], [2.106, 3.502, 17.188], [3.099, 8.953, 13.273], [9.998, 5.688, 15.669], [2.285, 10.088, 15.866], [4.992, 0.124, 15.245], [6.625, 2.653, 16.289], [9.046, 2.885, 13.623], [6.495, 4.769, 15.406], [3.05, 2.705, 15.336], [3.494, 1.018, 15.725], [1.07, 8.286, 17.799], [6.98, 1.058, 14.867]]}, "structure_after_r2SCAN": {"cell_angstrom": [10.5, 10.5, 29.0], "elements": "O O O O O Si Si O O O O O O O Si O O Si O O O Si Si Si Si O O Si O O O Si O Si O O O O O O O Si O O O Si O Si O O Si Si O O Si O Si O O Si Si O O O Si O Si O O Si O Si Hf Hf Hf Hf Hf O O O O Hf O O Hf O Hf Hf Hf O O O O Hf O Hf O O O O O O O O O O O O O O O Hf Hf O Hf O Hf O O O Hf O Hf O O O O Hf O Hf O Hf Hf Hf O O O O O O O O O Hf O O Y O O O Y O Y O Y O O O Ga Y O Ga O Y", "tags": "11101111001111100001111010001011000001101101100001000001001011000110000121212121212221212211122211122221221121121221221211112211111121221221221111111111111111111111", "positions_angstrom": [[6.127, 8.012, 13.996], [2.247, 7.361, 10.489], [2.395, 4.771, 10.136], [6.349, 4.383, 5.935], [7.047, 8.957, 9.505], [7.472, 7.853, 14.858], [1.908, 5.945, 11.186], [6.23, 5.032, 11.848], [3.03, 7.819, 6.288], [0.044, 4.913, 8.666], [10.346, 0.308, 10.115], [9.24, 4.386, 12.757], [8.474, 9.987, 11.768], [8.402, 5.504, 10.485], [2.301, 9.927, 12.291], [4.617, 9.996, 6.456], [5.6, 1.878, 5.942], [1.66, 4.864, 8.722], [2.139, 3.711, 7.69], [7.295, 6.347, 15.594], [5.667, 4.61, 17.2], [6.03, 3.396, 11.807], [2.435, 8.676, 9.584], [7.954, 4.515, 6.2], [7.008, 6.125, 10.89], [3.749, 8.804, 8.636], [10.024, 2.492, 7.621], [2.183, 3.877, 6.069], [6.199, 2.818, 10.31], [4.959, 3.397, 8.015], [0.63, 10.109, 12.592], [9.573, 4.65, 11.199], [3.728, 3.622, 5.639], [8.817, 10.15, 6.336], [9.662, 0.844, 5.604], [1.021, 2.878, 5.474], [1.15, 9.013, 8.634], [4.516, 3.106, 12.376], [6.272, 6.487, 9.489], [2.187, 6.271, 8.127], [9.054, 7.754, 14.422], [3.275, 2.208, 11.676], [5.723, 0.973, 8.414], [9.489, 8.381, 10.035], [2.495, 9.84, 10.691], [6.803, 7.678, 8.486], [1.872, 5.429, 5.66], [10.202, 9.527, 9.118], [5.679, 7.827, 7.318], [2.047, 3.085, 12.163], [5.149, 3.364, 6.387], [10.038, 2.383, 5.993], [9.385, 9.998, 7.837], [8.171, 4.303, 7.815], [5.798, 0.552, 6.832], [3.777, 2.006, 10.116], [9.48, 3.697, 8.563], [8.848, 3.365, 5.453], [9.776, 1.827, 12.231], [4.233, 8.568, 7.122], [8.079, 8.738, 10.778], [9.464, 3.345, 10.158], [7.244, 10.468, 6.452], [8.555, 5.945, 5.683], [9.135, 7.288, 6.402], [2.573, 5.838, 12.611], [5.118, 2.281, 9.196], [8.223, 7.359, 7.761], [0.26, 7.228, 6.58], [1.817, 6.752, 6.616], [8.934, 8.699, 5.601], [9.918, 0.373, 11.675], [0.095, 1.005, 22.599], [4.234, 4.473, 18.826], [2.69, 2.756, 21.514], [9.646, 8.001, 18.974], [7.938, 6.256, 21.49], [4.199, 5.311, 14.628], [1.574, 4.504, 21.218], [5.699, 7.928, 17.285], [6.818, 4.506, 21.206], [2.698, 4.214, 13.79], [4.061, 2.76, 22.987], [6.503, 9.75, 23.024], [5.355, 1.004, 22.61], [8.177, 9.704, 19.342], [2.691, 6.257, 21.511], [6.963, 2.834, 17.548], [7.936, 9.755, 21.49], [1.247, 2.753, 23.035], [7.797, 0.957, 17.468], [0.156, 5.012, 17.112], [8.246, 7.897, 17.552], [5.355, 4.505, 22.607], [9.305, 2.755, 22.966], [0.1, 4.503, 22.601], [3.183, 0.807, 12.538], [5.349, 9.994, 18.7], [2.823, 4.662, 17.403], [4.1, 1.012, 21.028], [4.1, 8.006, 21.027], [6.504, 6.256, 23.022], [1.246, 6.256, 23.027], [2.973, 2.81, 19.407], [6.82, 8.005, 21.203], [9.347, 1.009, 21.009], [5.405, 6.237, 19.147], [8.382, 3.718, 15.046], [9.348, 8.009, 21.011], [7.507, 9.376, 15.612], [8.122, 4.531, 17.526], [5.357, 8.003, 22.606], [6.917, 6.249, 17.782], [6.503, 2.757, 23.024], [0.099, 8.007, 22.598], [2.94, 6.334, 19.356], [2.688, 9.759, 21.51], [4.059, 9.759, 22.982], [2.994, 7.935, 17.228], [1.245, 9.756, 23.031], [1.561, 9.725, 17.576], [8.213, 6.237, 19.401], [4.012, 1.073, 18.958], [2.894, 9.708, 19.304], [9.306, 6.257, 22.965], [4.059, 6.257, 22.987], [0.214, 9.795, 19.156], [4.298, 8.025, 18.821], [1.074, 4.48, 14.832], [1.625, 6.324, 17.787], [5.38, 2.581, 18.726], [9.59, 4.489, 18.891], [7.936, 2.756, 21.491], [9.49, 0.998, 18.772], [1.572, 1.008, 21.216], [9.348, 4.504, 21.013], [8.197, 2.736, 19.345], [1.574, 8.009, 21.217], [4.098, 4.51, 21.028], [0.11, 2.72, 18.545], [9.303, 9.761, 22.964], [6.819, 1.005, 21.212], [0.275, 6.266, 19.284], [7.026, 9.546, 17.655], [-0.059, 0.468, 16.974], [7.401, 7.531, 11.634], [4.107, 8.013, 14.744], [0.314, 5.687, 11.26], [8.688, 0.96, 14.426], [6.886, 2.646, 12.962], [9.991, 9.876, 14.996], [2.822, 0.977, 17.309], [1.444, 3.097, 16.732], [2.903, 8.763, 13.176], [9.607, 5.42, 14.958], [1.739, 9.908, 15.456], [4.644, -0.301, 15.188], [6.077, 2.335, 15.772], [8.792, 2.659, 13.535], [6.098, 4.436, 14.955], [2.806, 2.442, 15.018], [3.123, 0.687, 15.363], [0.438, 7.985, 17.278], [6.526, 0.693, 14.478]]}, "run_times": ["melt and quench of 2 cells with the learned potential PET-MAD, 64 runs (164 atoms): 2,831 to 5,038 s each on 4 vCPUs (AMD EPYC, Intel Xeon).", "r²SCAN relaxation, 128 runs (164 atoms): 103 to 878 s each on 16 vCPUs (AMD EPYC, Intel Xeon).", "HSE06 single point, 4 runs (164 atoms): 434 to 702 s each on 16 vCPUs (AMD EPYC, Intel Xeon)."]}